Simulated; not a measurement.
{"formula": "Cu2MnF8", "space_group": "I-42m", "property": "effective masses", "method": {"name": "r²SCAN+U without spin–orbit coupling or phonons, as the bare bands' conductivity masses, averaged over each edge's carriers at 300 K", "program": "The DFT code and BoltzTraP2 26.3.1"}, "notes": ["A carrier's mass is the harmonic mean over directions.", "The distance to the next band is the least at one k-point, among the states within 0.1 eV of the edge.", "The moments are held in their order, which a real crystal may have lost at 300 K. Another order, even of nearly the same energy, can halve or double a heavy mass.", "Values are capped at 50 mₑ. A heavier mass is only rough, and the interpolation's noise can make it far too light.", "These masses can depend strongly on the U, and with the same U two codes differed by a quarter in one of our tests. Real carriers in such a crystal may hop as small polarons, which are left out.", "The remaining notes are on the crystal's structure and ground state.", "r²SCAN+U can choose the wrong magnetic order, or give one to a crystal that really has none."], "caution": "Some of these results are doubtful; see the notes after them.", "values": {"electron_mass_mₑ": 9.9, "electron_masses_by_direction_mₑ": {"in the ab plane": 7.0, "along c": "over 50"}, "electron_density_of_states_mass_mₑ": 10, "effective_density_of_conduction_states_at_300_K_per_cm3": 8.2e+20, "distance_to_the_next_conduction_band_of_its_spin_eV": 0.04, "hole_mass_mₑ": 1.8, "hole_masses_by_direction_mₑ": {"in the ab plane": 1.2, "along c": "over 50"}, "hole_density_of_states_mass_mₑ": 2.2, "effective_density_of_valence_states_at_300_K_per_cm3": 8.1e+19, "distance_to_the_next_valence_band_of_its_spin_eV": 0.65}, "structure": {"cell": {"a": 4.587, "c": 10.867}, "sites": [["Cu", "4e", 0, 0, 0.3183], ["Mn", "2a", 0, 0, 0], ["F", "8i", 0.2074, 0.2074, 0.1854], ["F", "8i", 0.2241, 0.2241, 0.4323]], "relaxed_in": "r²SCAN+U (U = 1.7 eV on Mn)", "starting_structure": "a calculated one from the Open Quantum Materials Database"}, "ground_state": {"method": "r²SCAN+U", "program": "dft", "energy_above_hull_meV_per_atom": 117, "magnetic_order": "antiferromagnetic"}, "notes_on_the_results": {"notes": ["Electrons: 6.98 mₑ in the ab plane and 67 along c, with a harmonic mean of 9.95. Their density-of-states mass, with all bands and valleys, is 10.2 mₑ. At the edge's own wavevector, the next band of its spin lies 0.15 eV higher. Among the states within 0.1 eV of the edge, that vertical distance falls to about 0.04 eV.", "Holes: 1.23 mₑ in the ab plane and 56 along c, with a harmonic mean of 1.82. Their density-of-states mass, with all bands and valleys, is 2.19 mₑ. At the edge's own wavevector, the next band of its spin lies 0.84 eV lower. Among the states within 0.1 eV of the edge, that vertical distance falls to about 0.65 eV.", "HSE06 leaves no gap, so the real crystal may be a semimetal without these band edges.", "The magnetic cell is twice as large as the crystal's primitive cell. That folds the bands, so the next band can be the same one, brought from another wavevector.", "The remaining notes are on the crystal's structure and ground state.", "The crystal's relaxation began in space group I-4 with 11 atoms in the primitive cell, and ended within 0.03 Å of the higher symmetry of space group I-42m.", "The crystal has moments on Cu, which has no U, and in our tests on such compounds the gap in r²SCAN+U was typically a third of HSE06's."], "on_the_method": {"known_error": "We have no test on magnets or on bands as narrow as its electrons', whose masses depend strongly on the functional and the U, and whose real carriers often hop as small polarons."}}, "run_times": {"this_property": ["r²SCAN+U single point with band energies, 5 runs (22 atoms, 192 k-points, spin-polarised): from 20 s (bands at 40 k-points) to 84 s (bands at 320 k-points) on 16 vCPUs (AMD EPYC), summing to 4.2 min.", "BoltzTraP2, band interpolation and Boltzmann transport (22 atoms, 10 bands, 239 irreducible k-points): 6 s on 4 vCPUs (AMD EPYC).", "Together these used 68 vCPU-minutes."]}}